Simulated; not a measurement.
{"formula": "Ba3SrBiO6", "space_group": "R-3", "property": "lattice thermal conductivity", "of": {"temperature_K": 300}, "method": {"name": "the phonons' Boltzmann equation with three-phonon, four-phonon and isotope scattering, and wave-like tunnelling between branches, on forces from r²SCAN", "program": "The DFT code, phono3py 4.13 and FourPhonon 1.3, with our own scripts for the force constants", "known_error": "In our test of r²SCAN near 300 K on 7 crystals with such strongly damped phonons, it was typically a factor of 1.4 from the measured value, and mostly too low."}, "notes": ["Ba and Sr are ordered here on sites with like surroundings, over which a real sample may mix them at random. The conductivity is the ordered model's. Scattering by disorder is left out, so the disordered alloy's may be several times lower, above all where it mixes unlike masses.", "The conductivity is a mean over directions, for the perfect lattice as it is at 0 K, whether or not that survives to this temperature.", "The force constants were fitted to the forces in 64 randomly displaced supercells, with Born charges found by perturbation theory with r²SCAN.", "The strongest bonds set the cubic forces' share, which says little of a loosely held atom.", "The carriers' medians are weighted by the heat that each mode carries, and that of the free path needn't be the product of the other two. These medians follow whichever modes still carry the heat, so more scattering can raise them.", "Branches are counted from the lowest at each wavevector.", "The phonons' mesh has 375 wavevectors, and a listed mode's share of the heat is that of all its equivalent wavevectors together. The modes nearest Γ also stand for the longer waves that the mesh misses, so their shares, and those of the lowest frequencies, depend on the mesh. The four-phonon rates are sampled at random, so the lifetime and share of a mode that is scattered mostly that way can be far off.", "Tunnelling between branches is in the conductivity, and is left out of the shares of the heat and of the medians.", "An element's sites are numbered in the order in which the structure lists them.", "Wavevectors q are in the reciprocal axes of the conventional cell.", "The vibrations are calculated without spin–orbit coupling, which can shift them with such heavy atoms."], "caution": "Some of these results are doubtful; see the notes after them.", "values": {"conductivity_W_per_m_K": 1.3, "conductivity_by_axis_W_per_m_K": {"a": 1.1, "b": 1.1, "c": 1.5}, "isotopically_pure_conductivity_W_per_m_K": 1.3, "conductivity_in_100_nm_grains_W_per_m_K": 1.1, "conductivity_by_axis_within_one_100_nm_grain_W_per_m_K": {"a": 1.0, "b": 1.0, "c": 1.3}, "frequency_below_which_heat_is_carried_in_100_nm_grains_cm-1": {"50%": 43, "90%": 231}, "percent_of_heat_by_the_lowest_three_branches_in_100_nm_grains": 64, "lattice_thermal_diffusivity_mm2_per_s": 0.63, "isochoric_heat_capacity_MJ_per_m3_K": 2.01, "heat_carriers": {"median_free_path_nm": 10, "median_speed_km_per_s": 2.1, "median_lifetime_ps": 4.9, "percent_of_heat_capacity_that_carries_half_the_heat": 0.63}, "frequency_below_which_heat_is_carried_cm-1": {"50%": 37, "90%": 201}, "percent_of_heat_by_frequency_cm-1": {"0 to 50": 64, "50 to 100": 18, "100 to 150": 6, "150 to 200": 3, "200 to 250": 2, "250 to 300": 1, "300 to 350": 2, "over 350": 4}, "percent_of_heat_by_branch": {"1": 20, "2": 29, "3": 21, "4": 2, "5": 2, "6": 1, "7 to 66": 25}, "modes_that_carry_the_most_heat": [{"branch": 3, "at": "q = (1/5, 0, 0)", "equivalent_wavevectors": 6, "frequency_cm-1": 30, "speed_km_per_s": 4.0, "lifetime_ps": 8.3, "percent_of_heat": 5.8}, {"branch": 3, "at": "q = (0, 0, 1/5)", "equivalent_wavevectors": 2, "frequency_cm-1": 26, "speed_km_per_s": 4.7, "lifetime_ps": 22, "percent_of_heat": 5.0}, {"branch": 2, "at": "q = (1/5, 0, 0)", "equivalent_wavevectors": 6, "frequency_cm-1": 16, "speed_km_per_s": 2.2, "lifetime_ps": 20, "percent_of_heat": 4.2}, {"branch": 3, "at": "q = (0, 1/5, 1/5)", "equivalent_wavevectors": 6, "frequency_cm-1": 37, "speed_km_per_s": 4.0, "lifetime_ps": 7.5, "percent_of_heat": 4.0}, {"branch": 1, "at": "q = (1/5, 0, 0)", "equivalent_wavevectors": 6, "frequency_cm-1": 15, "speed_km_per_s": 2.1, "lifetime_ps": 19, "percent_of_heat": 3.7}, {"branch": 2, "at": "q = (0, 1/5, 1/5)", "equivalent_wavevectors": 6, "frequency_cm-1": 24, "speed_km_per_s": 2.5, "lifetime_ps": 16, "percent_of_heat": 3.5}, {"branch": 3, "at": "q = (1/5, 0, 1/5)", "equivalent_wavevectors": 6, "frequency_cm-1": 38, "speed_km_per_s": 3.8, "lifetime_ps": 6.1, "percent_of_heat": 2.9}, {"branch": 2, "at": "q = (1/5, 0, 1/5)", "equivalent_wavevectors": 6, "frequency_cm-1": 23, "speed_km_per_s": 2.5, "lifetime_ps": 14, "percent_of_heat": 2.9}], "heat_capacity_weighted_anharmonic_linewidth_percent_of_frequency": 6.1, "cubic_forces_at_classical_thermal_displacements_percent_of_harmonic": 17, "four_phonon_percent_of_heat_carrying_phonons_scattering": 20, "tunnelling_percent_of_conductivity": 40}, "structure": {"cell": {"a": 10.605, "c": 12.554}, "sites": [["Ba", "18f", 0.0043, 0.3608, 0.2489], ["Sr", "6c", 0, 0, 0.2524], ["Bi", "3a", 0, 0, 0], ["Bi", "3b", 0, 0, 0.5], ["O", "18f", 0.0183, 0.1858, 0.3837], ["O", "18f", 0.0273, 0.8525, 0.899]], "relaxed_in": "r²SCAN", "starting_structure": "a guess, made by putting other elements into another crystal's structure, and relaxing or resizing it with learned potentials"}, "ground_state": {"method": "r²SCAN", "program": "dft", "energy_above_hull_meV_per_atom": 7, "magnetic_order": "none"}, "notes_on_the_results": {"notes": ["The conductivity would be 17% higher without four-phonon scattering, and unchanged in the relaxation-time approximation.", "Our own correction for the longest sound waves, which phono3py's mesh samples poorly, gives 9% of the conductivity.", "The grains' walls are taken to scatter every phonon. The conductivity in grains includes 0.51 W/(m K) of tunnelling, which was calculated again with the walls' scattering added to the modes' widths. The values by axis within one grain include tunnelling.", "Tunnelling isn't calculated again for the mean values without four-phonon scattering and with one isotope of each element, but is held at 0.51 W/(m K).", "By the fitted force constants, the lowest optical mode at Γ is 54 cm⁻¹, moving the atoms mostly perpendicular to c, with 48% of its kinetic energy on Ba, 33% on Bi (24% on Bi2) and 15% on O (12% on O1); and the lowest mode of the waves that double the cell, at q = (1/2, 0, 1/2), is 36 cm⁻¹, moving the atoms mostly perpendicular to c, with 48% of its kinetic energy on Ba, 25% on Bi (25% on Bi2), 16% on O (14% on O1) and 11% on Sr. Under 40 cm⁻¹ the fit can be off by tens of cm⁻¹, and can hide a weak instability. A mode can be low because its atoms are heavy, so these shares needn't show which atom is held most loosely.", "At 300 K its phonons are strongly damped. Heat then also shifts their frequencies, which is left out, and can change the value by a third or more.", "A separate calculation of its harmonic spectrum, by frozen waves, found no imaginary mode at its own wavevectors.", "The remaining notes are on the crystal's structure and ground state.", "At its size, the gap in r²SCAN is typically 20 to 40% too narrow, by our tests, and can be under half the real one."]}, "run_times": {"this_property": ["Drawing of randomly displaced supercells: 2 s on 4 vCPUs (AMD EPYC).", "r²SCAN single point, 68 runs: from 13 s (66 atoms, 6 k-points) to 65 s (110 atoms, 12 k-points) on 16 vCPUs (AMD EPYC), summing to 27 min.", "r²SCAN DFPT permittivity and Born charges with their ground state (22 atoms, 54 k-points, further k-points of its own for the field's response): 22 s on 16 vCPUs (AMD EPYC).", "phono3py and FourPhonon, phonon Boltzmann transport with three-phonon scattering and randomly sampled four-phonon processes, after a fit of force constants to given forces (22 atoms, 375 three-phonon q-points): 7.4 min on 16 vCPUs (AMD EPYC).", "Together these used 9.4 vCPU-hours."]}}